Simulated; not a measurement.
{"material": "amorphous Mg₀.₅Nd₀.₅O₀.₉₁N₀.₂₃ on GaSb", "family": "amorphous insulators on silicon, germanium and other cubic channels", "design": {"channel": "GaSb", "host": "Mg", "guest": "Nd", "share": 0.5, "nitrogen": 0.2}, "what": "one cell of amorphous Mg₀.₅Nd₀.₅O₀.₉₁N₀.₂₃", "formula": "Mg26Nd26N12O47", "method": "Quenched from the melt with the learned potential PET-MAD, which also gave the vibrations, and relaxed with its cell in r²SCAN (our DFT code). The gap with vibrations is from one snapshot, so its difference from the gap at rest is noisy. A gap is at Γ. It passes over one filled level for every 20 anions, and up to as many empty ones that are spread over fewer than ten atoms. The optical permittivity is from r²SCAN in VASP.", "check_against_measurements": {"summary": "This method failed its check, against internal photoemission from one group on 12 channels and photoemission from seven groups on silicon. Between channels, a change in the insulator's conduction edge over the channel's valence edge was 0.68 eV off (root mean square), where 0.5 was allowed and predicting no change gives 0.70. A change of insulator was 0.69 eV off for electrons, against 0.64, and 0.87 for holes, against 0.92. Without silica, both were about twice as far off as predicting no change. Against internal photoemission, the conduction edges of insulators other than silica lay 0.5 eV too low on silicon, on average, and 0.5 eV too high on germanium. Barriers for holes were 0.7 eV too high on average, and Al₂O₃'s and HfO₂'s on silicon 0.9 to 2.3 eV too high. Nine of the alloy channels weren't compared, SiGe among them. The channel's gap, which the barrier for electrons subtracts, is unchecked, as are the density, the permittivity and the bonds.", "properties": {}}, "known_limit": "Where our DFT code holds a lanthanide's 4f shell in the core, it uses pslibrary's PAW files with an added f projector. That projector was set by agreement with VASP, so a repeat in VASP isn't wholly independent.", "caveats": ["The learned potential treated Nd as La. DFT has Nd with its 4f shell in the core, so the edges leave out any 4f levels.", "By our own rule, a cell is partly crystallised if its cations' strongest Bragg peak is over half a perfect crystal's. Glassy ones have 0.15 to 0.4 of it, and some lie between.", "The hybrid's gaps of these glasses can miss those of real films by about 2 eV either way. Silica's is 9.9 eV against a measured 8.9 (Afanas'ev and Stesmans, 2000)."], "quench_ps": 14.1, "partly_crystallised": false, "density_g_cm3": 5.218, "optical_permittivity_zz": 4.231, "gap_ev": {"r2scan": 2.27, "hse06": 2.97, "dielectric_dependent_pbe0": 3.585, "dielectric_dependent_pbe0_with_vibrations": 3.429}, "cations": {"Mg": {"anions_around": 4.192, "median_bond_angstrom": 2.022}, "Nd": {"anions_around": 5.885, "median_bond_angstrom": 2.414}}, "largest_force_left_ev_angstrom": 0.018, "structure_from_learned_potential": {"lattice_angstrom": [[12.047, 0.0, 0.0], [0.0, 12.047, 0.0], [0.0, 0.0, 12.047]], "sites_fractional": [["Mg", 0.4544, 0.8055, 0.3182], ["O", 0.1472, 0.2873, 0.112], ["Nd", 0.1199, 0.6117, 0.283], ["Nd", 0.9671, 0.2631, 0.0372], ["Nd", 0.1987, 0.438, 0.9734], ["Mg", 0.564, 0.7248, 0.6057], ["Mg", 0.7845, 0.7754, 0.8667], ["O", 0.1457, 0.7243, 0.6436], ["O", 0.0761, 0.862, 0.8675], ["N", 0.2398, 0.4785, 0.3769], ["O", 0.1104, 0.0917, 0.965], ["Mg", 0.3609, 0.0732, 0.7667], ["Nd", 0.3844, 0.5881, 0.4383], ["O", 0.0712, 0.3261, 0.8732], ["O", 0.8673, 0.667, 0.7811], ["N", 0.7317, 0.1043, 0.6527], ["O", 0.6386, 0.5848, 0.6584], ["Nd", 0.431, 0.1301, 0.4361], ["O", 0.243, 0.2513, 0.6953], ["Mg", 0.7858, 0.3639, 0.8783], ["O", 0.0879, 0.0647, 0.2443], ["N", 0.6664, 0.1361, 0.3268], ["Mg", 0.8977, 0.7142, 0.17], ["Mg", 0.3736, 0.9406, 0.0347], ["O", 0.4638, 0.266, 0.2663], ["O", 0.8845, 0.7385, 0.0061], ["O", 0.3201, 0.0576, 0.1361], ["O", 0.7872, 0.3896, 0.476], ["O", 0.2884, 0.8191, 0.1019], ["O", 0.0423, 0.4598, 0.6111], ["Mg", 0.8536, 0.1907, 0.7438], ["Nd", 0.2829, 0.6284, 0.7645], ["Nd", 0.6824, 0.3937, 0.6431], ["O", 0.5405, 0.2762, 0.5547], ["O", 0.3209, 0.4971, 0.6137], ["Mg", 0.1736, 0.1238, 0.1108], ["Mg", 0.1179, 0.185, 0.8037], ["Nd", 0.5092, 0.361, 0.0339], ["Nd", 0.1087, 0.7464, 0.0221], ["N", 0.8342, 0.0115, 0.1055], ["N", 0.4084, 0.0428, 0.6065], ["O", 0.2802, 0.7381, 0.3813], ["Nd", 0.57, 0.5776, 0.8631], ["Mg", 0.0542, 0.9876, 0.6729], ["O", 0.5245, 0.7618, 0.4579], ["O", 0.7027, 0.4808, 0.2534], ["Mg", 0.6224, 0.6077, 0.2002], ["Mg", 0.7747, 0.6898, 0.6513], ["Mg", 0.5637, 0.1311, 0.6477], ["Nd", 0.9337, 0.9959, 0.9326], ["O", 0.197, 0.0475, 0.7385], ["Mg", 0.8283, 0.4498, 0.15], ["N", 0.0425, 0.8046, 0.2125], ["O", 0.7594, 0.9394, 0.8671], ["Nd", 0.1866, 0.3556, 0.5296], ["Mg", 0.0968, 0.5985, 0.5614], ["Mg", 0.7769, 0.9442, 0.6969], ["O", 0.9308, 0.8728, 0.6684], ["Mg", 0.0079, 0.44, 0.771], ["O", 0.4922, 0.1696, 0.799], ["O", 0.9808, 0.0993, 0.7634], ["Nd", 0.6342, 0.321, 0.3448], ["Nd", 0.9878, 0.8356, 0.4797], ["O", 0.5658, 0.5427, 0.057], ["N", 0.3774, 0.4636, 0.87], ["O", 0.9968, 0.2286, 0.4892], ["O", 0.5392, 0.9681, 0.0118], ["N", 0.8536, 0.3607, 0.7209], ["O", 0.0083, 0.6366, 0.4382], ["N", 0.8675, 0.9575, 0.3894], ["O", 0.4187, 0.7481, 0.6757], ["O", 0.3473, 0.9547, 0.8789], ["Nd", 0.6968, 0.8566, 0.3852], ["Nd", 0.2157, 0.9137, 0.2638], ["O", 0.8413, 0.2903, 0.1756], ["Nd", 0.6485, 0.1109, 0.9072], ["Nd", 0.4059, 0.3442, 0.7247], ["Nd", 0.697, 0.863, 0.0839], ["O", 0.6174, 0.1949, 0.0781], ["O", 0.7449, 0.7225, 0.2344], ["Nd", 0.312, 0.8693, 0.5462], ["Nd", 0.3828, 0.6343, 0.089], ["O", 0.4134, 0.7037, 0.9036], ["O", 0.6415, 0.7448, 0.9309], ["O", 0.6713, 0.8149, 0.6913], ["O", 0.3563, 0.4272, 0.1101], ["O", 0.1922, 0.5918, 0.1011], ["O", 0.9325, 0.5597, 0.2184], ["O", 0.7936, 0.7215, 0.4934], ["Mg", 0.0971, 0.1174, 0.4072], ["Mg", 0.9251, 0.3558, 0.5645], ["O", 0.3848, 0.9514, 0.3627], ["N", 0.1355, 0.9762, 0.5135], ["Nd", 0.2779, 0.325, 0.2554], ["N", 0.0874, 0.5906, 0.8681], ["Mg", 0.1893, 0.9735, 0.8773], ["O", 0.8195, 0.2023, 0.9093], ["Mg", 0.9195, 0.5943, 0.9232], ["Mg", 0.0211, 0.7449, 0.7586], ["Nd", 0.5092, 0.852, 0.8277], ["Mg", 0.2349, 0.1089, 0.59], ["N", 0.251, 0.1996, 0.4318], ["O", 0.4747, 0.6486, 0.2583], ["O", 0.6259, 0.3884, 0.8509], ["O", 0.5732, 0.8878, 0.2343], ["Mg", 0.9485, 0.9658, 0.2315], ["Nd", 0.8302, 0.567, 0.3874], ["O", 0.8658, 0.4512, 0.9885], ["Nd", 0.8202, 0.1257, 0.4671], ["Mg", 0.7595, 0.1502, 0.1741], ["Nd", 0.5142, 0.074, 0.1936]]}, "structure_after_r2scan": {"lattice_angstrom": [[11.772, -0.189, 0.088], [-0.189, 11.909, 0.058], [0.088, 0.058, 12.04]], "sites_fractional": [["Mg", 0.4492, 0.8074, 0.3124], ["O", 0.1488, 0.2872, 0.1116], ["Nd", 0.1185, 0.6194, 0.281], ["Nd", 0.9672, 0.2568, 0.0336], ["Nd", 0.1989, 0.438, 0.9771], ["Mg", 0.5627, 0.7256, 0.6046], ["Mg", 0.7791, 0.7723, 0.8637], ["O", 0.1551, 0.7237, 0.6413], ["O", 0.0755, 0.8619, 0.8639], ["N", 0.2303, 0.4813, 0.3742], ["O", 0.1051, 0.0912, 0.9689], ["Mg", 0.3661, 0.0678, 0.7644], ["Nd", 0.3812, 0.5907, 0.4311], ["O", 0.0731, 0.3261, 0.8725], ["O", 0.8614, 0.6557, 0.7856], ["N", 0.7345, 0.1014, 0.6462], ["O", 0.6295, 0.5813, 0.6642], ["Nd", 0.429, 0.1325, 0.4349], ["O", 0.2424, 0.2553, 0.6908], ["Mg", 0.7886, 0.3621, 0.8791], ["O", 0.0906, 0.0665, 0.2488], ["N", 0.6625, 0.1386, 0.3308], ["Mg", 0.8988, 0.7188, 0.165], ["Mg", 0.3768, 0.9393, 0.0362], ["O", 0.4602, 0.2685, 0.2664], ["O", 0.8847, 0.7452, 0.0023], ["O", 0.3197, 0.0561, 0.1345], ["O", 0.7859, 0.4037, 0.4786], ["O", 0.2963, 0.8136, 0.11], ["O", 0.0494, 0.464, 0.6103], ["Mg", 0.8568, 0.1877, 0.7406], ["Nd", 0.2849, 0.6233, 0.7599], ["Nd", 0.6843, 0.3978, 0.6481], ["O", 0.5466, 0.2809, 0.5512], ["O", 0.3314, 0.496, 0.6088], ["Mg", 0.1733, 0.1248, 0.1119], ["Mg", 0.1166, 0.1857, 0.801], ["Nd", 0.5064, 0.3601, 0.0318], ["Nd", 0.1206, 0.7492, 0.0212], ["N", 0.8342, 0.014, 0.1075], ["N", 0.4105, 0.0418, 0.6035], ["O", 0.2743, 0.7417, 0.3776], ["Nd", 0.5653, 0.5744, 0.8624], ["Mg", 0.0577, 0.9729, 0.6829], ["O", 0.5122, 0.7692, 0.4599], ["O", 0.7016, 0.4771, 0.2552], ["Mg", 0.6241, 0.6032, 0.1965], ["Mg", 0.7765, 0.6911, 0.6528], ["Mg", 0.5663, 0.1309, 0.6428], ["Nd", 0.9315, 0.9868, 0.935], ["O", 0.1994, 0.0493, 0.7414], ["Mg", 0.8339, 0.4449, 0.1542], ["N", 0.0463, 0.8093, 0.2024], ["O", 0.7532, 0.9408, 0.8686], ["Nd", 0.1891, 0.3574, 0.5307], ["Mg", 0.1037, 0.6029, 0.5499], ["Mg", 0.7771, 0.9443, 0.6978], ["O", 0.9255, 0.8576, 0.6685], ["Mg", 0.0126, 0.4426, 0.771], ["O", 0.4973, 0.1702, 0.7954], ["O", 0.9779, 0.0883, 0.765], ["Nd", 0.6281, 0.3229, 0.3552], ["Nd", 0.9838, 0.8391, 0.483], ["O", 0.5679, 0.5382, 0.0552], ["N", 0.3781, 0.4576, 0.8712], ["O", 0.995, 0.2325, 0.4904], ["O", 0.5425, 0.9697, 0.0128], ["N", 0.8563, 0.3598, 0.7206], ["O", 0.0032, 0.6455, 0.4374], ["N", 0.8678, 0.9598, 0.3908], ["O", 0.4168, 0.756, 0.6798], ["O", 0.3488, 0.9524, 0.8814], ["Nd", 0.6951, 0.8554, 0.3779], ["Nd", 0.2162, 0.9178, 0.2636], ["O", 0.8534, 0.2876, 0.1816], ["Nd", 0.6463, 0.1116, 0.9097], ["Nd", 0.4076, 0.3444, 0.7218], ["Nd", 0.6954, 0.8645, 0.0817], ["O", 0.6168, 0.1991, 0.0762], ["O", 0.7444, 0.7259, 0.2339], ["Nd", 0.3183, 0.8667, 0.5438], ["Nd", 0.3842, 0.6278, 0.0903], ["O", 0.405, 0.6965, 0.9043], ["O", 0.6349, 0.7418, 0.9375], ["O", 0.67, 0.8098, 0.7018], ["O", 0.3523, 0.4302, 0.1116], ["O", 0.1879, 0.5905, 0.101], ["O", 0.9334, 0.5652, 0.2177], ["O", 0.7749, 0.72, 0.4926], ["Mg", 0.0955, 0.1164, 0.4104], ["Mg", 0.9254, 0.3623, 0.5627], ["O", 0.3878, 0.9582, 0.3577], ["N", 0.1359, 0.9729, 0.5156], ["Nd", 0.2731, 0.3266, 0.2582], ["N", 0.093, 0.5929, 0.8657], ["Mg", 0.1892, 0.9781, 0.8815], ["O", 0.8223, 0.1989, 0.9075], ["Mg", 0.9209, 0.5935, 0.9276], ["Mg", 0.0265, 0.7332, 0.7612], ["Nd", 0.509, 0.8465, 0.8317], ["Mg", 0.2354, 0.1074, 0.5899], ["N", 0.2513, 0.2033, 0.431], ["O", 0.476, 0.647, 0.2582], ["O", 0.626, 0.3881, 0.8527], ["O", 0.5733, 0.8911, 0.23], ["Mg", 0.9489, 0.9684, 0.2313], ["Nd", 0.8254, 0.5735, 0.3834], ["O", 0.8718, 0.4455, 0.9921], ["Nd", 0.8179, 0.1276, 0.4645], ["Mg", 0.7601, 0.1527, 0.1792], ["Nd", 0.5142, 0.076, 0.1943]]}, "run_times": ["r²SCAN and HSE06 on the channel's crystal in our DFT code (8 atoms): 64 s on 16 vCPUs (AMD EPYC).", "melt, quench and vibrations of the glass with PET-MAD, 6 runs (111 atoms): 1,107 to 4,014 s each on 4 vCPUs (AMD EPYC, Intel Xeon).", "r²SCAN relaxation of the glass in our DFT code, 6 runs (111 atoms): 157 to 807 s each on 16 vCPUs (AMD EPYC, Intel Xeon).", "levels of the glass in our DFT code, once with HSE06 and twice with dielectric-dependent PBE0, 6 runs (111 atoms): 294 to 798 s each on 16 vCPUs (AMD EPYC, Intel Xeon).", "melt and quench of the insulator on the channel with PET-MAD, 10 runs (265 atoms): 499 to 1,721 s each on 16 vCPUs (AMD EPYC, Intel Xeon).", "r²SCAN relaxation of the stack in our DFT code, 10 runs (265 atoms): 516 to 1,469 s each on 16 vCPUs (AMD EPYC, Intel Xeon)."]}